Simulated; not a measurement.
{"formula": "Na2IrH2F8", "space_group": "C2/m", "property": "band gap", "method": {"name": "HSE06, without phonons or spin–orbit coupling", "program": "The DFT code (and the DFT code for the ground state's spin–orbit coupling)", "known_error": "In our one test on a magnet of a 4d or 5d metal HSE06's gap was about 2 eV wider than the measured one, and in 44 magnetic insulators of 3d metals it missed by 0.7 eV on average."}, "notes": ["Spin–orbit coupling, which is left out, may change this gap.", "An atomic sphere holds only a third to three quarters of a 4d or 5d ion's spin.", "Coordinates of k are in the reciprocal axes of the conventional cell.", "The remaining notes are on the crystal's structure and ground state.", "The magnetic orders were compared without spin–orbit coupling, which is strong on Ir, and can change which is lowest.", "r²SCAN can choose the wrong magnetic order, or give one to a crystal that really has none."], "caution": "The crystal's structure or ground state is in some doubt; see the notes after the results.", "structure": {"cell": {"a": 7.352, "b": 8.032, "c": 5.506, "beta": 114.43}, "sites": [["Na", "4g", 0, 0.2643, 0], ["Ir", "2c", 0, 0, 0.5], ["H", "4i", 0.352, 0, 0.2764], ["F", "4i", 0.1438, 0, 0.263], ["F", "4i", 0.4675, 0, 0.2355], ["F", "8j", 0.1643, 0.1693, 0.7367]], "relaxed_in": "r²SCAN", "starting_structure": "a guess, made by putting other elements into another crystal's structure, and relaxing or resizing it with learned potentials"}, "values": {"band_gap_eV": 2.36, "gap_type": "direct", "valence_top_at": "zone-boundary point k = (0, 1, 0)", "conduction_bottom_at": "zone-boundary point k = (0, 1, 0)", "least_direct_gap_eV": 2.36, "band_gap_with_spin_orbit_eV": null, "sizes_of_the_largest_moments_within_atomic_spheres_μB": {"Ir": 0.54}}, "ground_state": {"method": "r²SCAN", "program": "The DFT code, and the DFT code for spin–orbit coupling, in r²SCAN's locally collinear form", "energy_above_hull_meV_per_atom": 0, "band_gap_eV": 0.74, "band_gap_with_spin_orbit_eV": 0.84, "magnetic_order": "ferromagnetic", "kind_of_order_is_decided_in_this_method": false}, "notes_on_the_results": {"notes": ["Both edges belong to the minority spin.", "HSE06 with spin–orbit coupling isn't set up here for magnets. The change that the coupling makes in r²SCAN would leave a gap of 2.45 eV, but what it does to this partly filled shell there needn't hold in HSE06.", "The remaining notes are on the crystal's structure and ground state.", "The magnetic order is undecided, since the lowest states are too close to rank with confidence.", "The gap depends on the order: in r²SCAN and on the same k-points, another state, with opposed spins and no net moment, has a gap that is 0.06 eV wider.", "Spin–orbit coupling takes the ground state's largest spin moment from 0.51 to 0.21 μB.", "The two runs' gaps are 0.86 eV with the coupling and 0.77 eV without it, and the gap that is given adds that change to the ground state's own. The spins' common axis was held where it started, and another may be lower in energy.", "With spin–orbit coupling, Ir's spin density can point many ways within each atom, and r²SCAN has no unique form for that. The run with it takes the locally collinear form, which follows the spin's direction at each point. The gap and Ir's spin can depend strongly on that choice, and on the code. The projected form, which is the DFT code's default and takes only the spin along one axis, tends to give narrower gaps, and the multicollinear form wider ones. None is known to be the most accurate."]}, "run_times": {"this_property": ["HSE06 single point with band energies (13 atoms, 48 k-points, bands at 4 k-points, spin-polarised): 36 s on 16 vCPUs (Intel Xeon)."]}}